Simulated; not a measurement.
{"formula": "SrMg2In3", "space_group": "Cmcm", "property": "orbital make-up of the electronic states", "method": {"name": "r²SCAN, with Löwdin's projections of the states", "program": "our DFT code", "known_error": "In our tests on 61 crystals, our DFT code and VASP agreed within 0.05 eV on a centre and 1 point on a share nine times in ten, but another choice of orbitals often changes a share by 10 to 60% of itself, and typically moves a centre by 0.1 eV, or by 0.3 for an early metal's d and 0.7 for a metal's p."}, "notes": ["Our DFT code projects the states on free atoms' orbitals, made orthogonal by Löwdin's method, and our own script averages over energy, so counts and shares are approximate.", "A shell's centre is the mean energy of the middle 80% of its filled states, over all its element's atoms, and its marks are the means around their 10% and 90% points. Its count includes its share of the bonds, so a formally empty shell has one too.", "Energies are from the Fermi level, and states are counted down to −17 eV. A shell may have gaps between its marks, so its centre is a mean and needn't be a level. Weight in a distant band can pull a mark far out, and the centre too.", "Densities of states are of both spins, and are converged to about 5%, except beside narrow peaks and in dips. Those at the Fermi level are averaged over about 0.1 eV, so beside a steep edge they take in its tail.", "The rest of the states lies in shells that aren't named, such as most elements' outer s, or in no orbital, as between the atoms. Most metals' empty p shells aren't projected on, so their neighbours' counts and shares take in part of that weight.", "The empty d shell of Sr is projected on for the shares, and not for the counts.", "The d shell of Sr is wide enough to take in part of the neighbours' states, so its weight at the Fermi level can be too high.", "These states are calculated without spin–orbit coupling, which would split In 5p."], "caution": "The crystal's structure or ground state is in some doubt; see the notes after the results.", "structure": {"cell": {"a": 11.14, "b": 9.032, "c": 6.602}, "sites": [["Sr", "4c", 0, 0.1613, 0.25], ["Mg", "8e", 0.2805, 0, 0], ["In", "4c", 0, 0.5308, 0.25], ["In", "8g", 0.1413, 0.8008, 0.25]], "relaxed_in": "r²SCAN", "starting_structure": "a calculated one from the Alexandria database"}, "values": {"filled_shells": {"In 5s": {"electrons_per_atom": 1.4, "centre_eV": -5.49, "lower_mark_eV": -8.1, "upper_mark_eV": -1.7}, "In 5p": {"electrons_per_atom": 2.8, "centre_eV": -2.35, "lower_mark_eV": -5.9, "upper_mark_eV": -0.5}}, "states_at_the_fermi_level_per_eV_per_atom": 0.33, "mean_states_per_eV_per_atom_in_ranges_from_the_fermi_level": {"−1.5 to 0 eV": 0.44, "−0.3 to 0 eV": 0.38, "0 to 0.3 eV": 0.31, "0 to 1.5 eV": 0.43}, "shares_at_the_fermi_level_percent": {"In 5p": 62, "Sr 4d": 21, "In 5s": 7, "the rest": 10}, "states_at_the_fermi_level_per_eV_per_atom_of_its_element": {"Sr 4d": 0.41, "In 5s": 0.049, "In 5p": 0.4}}, "ground_state": {"method": "r²SCAN", "program": "our DFT code", "energy_above_hull_meV_per_atom": 82, "magnetic_order": "none"}, "notes_on_the_results": {"notes": ["Within 1.5 eV of the Fermi level the density of states, per eV and atom and averaged over about 0.1 eV, is highest (0.57) at −1.40 eV. Within 1.5 eV of the Fermi level it is lowest (0.30) at +0.15 eV.", "The remaining notes are on the crystal's structure and ground state.", "The crystal's relaxation moved far from the starting structure."]}, "run_times": {"this_property": ["Our DFT code, r²SCAN single point with density of states, 2 runs (12 atoms, 150 k-points, 10×10×10 k-mesh for the density of states): 55 to 63 s each on 16 vCPUs (Intel Xeon).", "Of these, the runs added for the analysis of the shells (methods run: r²SCAN) used 15 vCPU-minutes.", "Of these, the runs added for the analysis of the Fermi level (methods run: r²SCAN) used 17 vCPU-minutes.", "A calculation may also rest on runs that weren't added for it."]}}